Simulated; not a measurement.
{"property": "binding of a point defect to a dislocation", "host": "InP", "host_structure": "zinc-blende", "dislocation": "Lomer edge dislocation", "burgers_vector": "1/2⟨110⟩, 4.18 Å long", "line": "⟨110⟩", "glide_plane": "{001}", "core": "P core", "form": "5/7 ring (rings as seen along the line)", "defect": "In in place of P", "series": ["Substitutes for P, and its vacancy, at the Lomer edge dislocation (P core) in InP, by defect", "In in place of P at the dislocations of InP, by dislocation"], "definition": "The defect's energy in the perfect crystal less that at its best place found at the core, each over the same cell without it, so that a positive value means attraction. The defect is defined by the atoms added and removed, and may take any shape. The main value has the Fermi level at the middle of each method's own gap, and on each side the charge that HSE06 makes stable there, among those found. The cores' own bands keep their filling.", "cell": "A periodic cell of 560 atoms, 16.7 Å long along the line, has two straight dislocations of opposite sign. Each lies 21 Å from the nearest other, and the cell was strained to cancel its mean stress, except along the line. The two cores are chemically unlike, and can carry opposite charges, which shifts each one's electrostatic potential. One dislocation takes the defect.", "method": "Plane-wave PAW DFT in our DFT code, at 0 K, with no vibrations or spin–orbit coupling. Every run has a cutoff of 330 eV (the middle of its fade, and below the program's default for many elements) and Gaussian smearing of 0.01 eV. r²SCAN relaxed the structures, at its own lattice. The values in HSE06 and a dielectric-dependent r²SCAN hybrid (10.3% exact exchange, which is 1/ε∞ in r²SCAN) are single points on those. Each supercell's energy follows our DFT code's search for lower electronic states, magnetic ones included. The reference is a perfect supercell of 576 atoms with the same length along the line. Forces are under 0.02 eV/Å, at the k-point (¼, ¼, ¼). Charged cells have Kumagai and Oba's correction, with r²SCAN's static permittivity (a mean of 12.7), and the two cells are aligned by the potential at the atoms farthest from the cores. A charge counts only where our own test finds its carriers bound to the defect, and not spread through the cell or along a core. A carrier that only a hybrid's own relaxation would trap is missed.", "search": "At the core the learned potential PET-MAD made 55 relaxations, from unlike sites and from random leaps. At each charge of the main search another learned potential relaxed 35 starts. DFT relaxed 34 structures: the lowest of those and some sites picked for their strain or bonding, and at other charges its own lowest and some with a bond opened. The perfect crystal was searched likewise, with 19 in DFT.", "known_errors": "This kind of calculation missed its small check against measurements. In Si, r²SCAN binds neutral O 44% and neutral B 90% more strongly than measured, and neutral Au 53% more weakly, though measurements average over sites. A weaker check of sites, mostly against images of nitride alloys, passed with 9 of 10: in eight cases in GaN, AlN and diamond (four from one experiment) r²SCAN puts the solute on the observed side of the core, as its size alone would, and in GaN it picks the dislocation that gathers more Al, but not the one that gathers more Mg. Binding energies in other hosts, and the charge levels, are unchecked. In 15 repeats, a cell with 1.8 times the atoms changed r²SCAN's binding by 0.025 eV (3%) on average, and by up to 0.08 eV (20%) for a charged dopant in GaAs. In 5, a longer line changed it by 0.016 eV (1%) on average. In 29 random cases, two searches from different seeds, one twice as wide and neither with exchanges of atoms, gave main values within 0.05 eV in 25. For a vacancy and an interstitial in SiC they differed by 0.6 and 0.7 eV (19 and 66%). In 6 cases the energy at some charge differed by over 0.1 eV, so the other charges and the levels are less sure. On 67 bindings in 14 semiconductors, r²SCAN in VASP differed by 0.024 eV (2%) on average, and at most by 0.18 eV (43%), for Cu in InP. That leaves out five in which VASP ended in another spin state, and those in which it gave no value. In 58 tests of r²SCAN, PBEsol and RPBE on small cells, these settings gave forces within 0.5% of those at 600 eV with the default cores.", "doubts": ["Some of these results are doubtful; see the notes after them."], "charge": {"at_the_core": 0, "in_the_perfect_crystal": 1}, "binding_energy_eV": {"r²SCAN": 1.33, "HSE06": 1.34, "dielectric-dependent r²SCAN hybrid": 1.31}, "by_charge": {"+3": {"r²SCAN at the core": "not calculated", "r²SCAN in the perfect crystal": "4 In at 2.85–3.06 Å, 1.0 μB, and metastable, as freeing carriers to a band gains 0.23 eV"}, "+2": {"r²SCAN at the core": "changes the other dislocation's bonds, probably by passing carriers to it", "r²SCAN in the perfect crystal": "4 In at 2.85–3.12 Å, 2.0 μB"}, "+1": {"r²SCAN at the core": "changes the other dislocation's bonds, probably by passing carriers to it", "r²SCAN in the perfect crystal": "4 In at 2.83 Å, 3.0 μB"}, "0": {"binding_eV": {"r²SCAN": 1.31, "HSE06": 1.39}}, "−1": {"r²SCAN at the core": "4 In at 2.73–2.86 Å, 1.0 μB, but not stable while the clean core is neutral, so the core itself may hold these carriers", "r²SCAN in the perfect crystal": "4 In at 2.68–2.71 Å, 1.0 μB"}, "−2": {"r²SCAN at the core": "4 In at 2.69–2.73 Å, 0.0 μB, but not stable while the clean core is neutral, so the core itself may hold these carriers", "r²SCAN in the perfect crystal": "4 In at 2.64–2.65 Å, 0.0 μB"}}, "charge_levels": {"about": "Transitions between the charges that count, in eV above the perfect crystal's valence edge, so with no shallow, hydrogen-like ones. HSE06 has only the charges that r²SCAN makes stable, or nearly so, in or near its gap, at the core or in the crystal. The core's are given only within the window in which the clean core stays neutral, as judged by the clean array's bands and by opening a bond to trap two carriers.", "r²SCAN": {"crystal's_gap": 1.03, "in_the_perfect_crystal": {"+1/0": 0.49, "0/−1": 0.75}, "window": [0.37, 0.61], "at_the_core": "none found", "binding_eV_with_the_Fermi_level_at_the_window's_ends": [1.19, 1.31]}, "HSE06": {"crystal's_gap": 1.36, "in_the_perfect_crystal": {"+2/+1": 0.18, "+1/0": 0.73, "0/−1": 0.97, "−1/−2": 1.29}, "window": [0.44, 0.91], "at_the_core": "none found", "binding_eV_with_the_Fermi_level_at_the_window's_ends": [1.1, 1.42]}}, "by_place": {"about": "r²SCAN's binding at each unlike place that it relaxed, with the charge 0 there and in the perfect crystal. ", "columns": ["x from the core's middle (Å)", "y", "the clean site's volume (% over the crystal's)", "nearest atoms", "binding (eV)"], "rows": [[4.8, -0.4, 3.1], [1.0, 0.2, -3.0, "1 P + 3 In at 2.49–2.86 Å, with 0 μB, for 2 in the crystal", 1.22], [-9.0, -0.4, 1.4, "4 In at 2.76–2.89 Å, with 0 μB, for 2 in the crystal", 1.13], [2.1, -3.1, 9.9, "4 In at 2.76–3.08 Å, with 0 μB, for 2 in the crystal", 1.06], [2.8, -3.0, 9.9, "3 In at 2.67–2.69 Å, with 0 μB, for 2 in the crystal", 0.18], [10.5, -9.1, -0.3, "4 In at 2.67–2.85 Å, with 0 μB, for 2 in the crystal", 0.14, "between the dislocations"], [-0.6, 3.6, -10.0, "4 In + 1 P at 2.63–2.92 Å, with 0 μB, for 2 in the crystal", 0.14]]}, "structures_in_r²SCAN": {"about": "Of the main states. Atoms are given in Å from the guest, with z along the line, and at the core y normal to {001}. The crystal's nearest neighbours are 2.56 Å apart. A Löwdin charge depends on its basis, and suits only a comparison of the two places.", "clean_core": {"period_ang": 4.18, "in_8.35_ang_of_line": {"rings_of_3_4_5_or_7_atoms": {"5": 4, "7": 4}, "atoms_without_their_four_usual_neighbours": {"P bonded to 3 In and 1 P": 4}}, "shortest_and_longest_bonds_ang": {"In–P": [2.47, 2.72], "P–P": [2.23, 2.23]}, "least_and_greatest_bond_angle_deg": [92, 129]}, "at_the_core": {"side": "level with its middle", "clean_site's_Voronoi_volume_percent_over_the_crystal's": 3.1, "nearest_atoms": "4 In at 2.74–2.94 Å", "ang_off_its_site": 0.37, "host_atoms_that_moved_over_0.3_bonds": 0, "Lowdin_charge_e": -0.06, "moment_added_to_the_cell_muB": 0.0, "atoms": ["In 0.00 0.00 0.00", "In 0.94 1.61 2.01", "In -2.31 -1.55 -0.27", "In 2.52 -1.29 -0.57", "In 1.10 1.34 -2.37", "P 1.79 -2.70 1.62", "P -3.77 0.57 -0.22", "P -0.76 3.11 -2.20", "P -0.88 3.34 1.91", "In -2.98 1.98 1.83", "P 0.19 0.15 4.03", "In -2.97 1.94 -2.28", "P 1.89 -2.94 -2.44", "P -2.56 -2.90 1.88", "P 0.22 0.07 -4.47", "P -2.55 -2.93 -2.41"]}, "in_the_perfect_crystal": {"nearest_atoms": "4 In at 2.83 Å", "ang_off_its_site": 0.01, "host_atoms_that_moved_over_0.3_bonds": 0, "Lowdin_charge_e": -0.04, "moment_added_to_the_cell_muB": 3.0, "guest's_Hirshfeld_moment_muB": 0.8, "charge_correction_eV": 0.05, "atoms": ["In 0.00 0.00 0.00", "In -0.01 -2.83 0.00", "In -1.34 0.95 2.31", "In -1.35 0.95 -2.31", "In 2.67 0.95 0.00", "P 0.01 0.00 4.23", "P 0.01 0.00 -4.23", "P 3.66 0.00 -2.13", "P 1.23 -3.45 2.13", "P 1.23 -3.45 -2.13", "P 3.67 0.00 2.13", "P 2.43 3.47 0.00", "P -2.46 -3.45 0.00", "P -3.68 0.00 2.11", "P -1.23 3.48 -2.11", "P -1.22 3.48 2.11", "P -3.69 0.00 -2.11"]}}, "notes_on_the_results": {"doubts": ["So whatever happens over about 5 Å from a core may owe more to the cell than to a lone dislocation."]}, "run_times": ["r²SCAN relaxation of the host alone in the dipole's cell, with a search for lower electronic states, in our DFT code (560 atoms): 52 s on one H200.", "a search of a defect's sites and shapes, with the learned potential PET-MAD, 2 runs (560 to 576 atoms): 276 to 317 s each on 16 vCPUs (AMD EPYC).", "r²SCAN relaxation of the defect in the dipole's cell, with a search for lower electronic states, in our DFT code, 34 runs (560 atoms): 50 to 153 s each on one H100.", "relaxations with a learned potential, and not DFT, 11 runs (560 to 576 atoms): 4 to 12 s each on one shared H100.", "HSE06 single point of the defect in the dipole's cell, with a search for lower electronic states, in our DFT code, 3 runs (560 atoms): 114 to 128 s each on one H100.", "HSE06 single point of the host alone in the dipole's cell, with a search for lower electronic states, in our DFT code (560 atoms): 99 s on one H200.", "r²SCAN relaxation of carriers that the clean core traps, in the dipole's cell, with a search for lower electronic states, in our DFT code, 2 runs (560 atoms): 76 to 107 s each on one H200.", "dielectric-dependent r²SCAN hybrid single point of the defect in the dipole's cell, with a search for lower electronic states, in our DFT code (560 atoms): 149 s on one H100.", "dielectric-dependent r²SCAN hybrid single point of the host alone in the dipole's cell, with a search for lower electronic states, in our DFT code (560 atoms): 132 s on one H200.", "r²SCAN relaxation of the host alone in the perfect supercell, with a search for lower electronic states, in our DFT code (576 atoms): 46 s on one H100.", "r²SCAN relaxation of the defect in the perfect supercell, with a search for lower electronic states, in our DFT code, 13 runs (576 atoms): 78 to 711 s each on one H200.", "r²SCAN relaxation of the defect in the perfect supercell, with a search for lower electronic states, in our DFT code, 6 runs (576 atoms): 54 to 190 s each on one H100.", "HSE06 single point of the defect in the perfect supercell, with a search for lower electronic states, in our DFT code, 2 runs (576 atoms): 122 to 138 s each on one H200.", "HSE06 single point of the host alone in the perfect supercell, with a search for lower electronic states, in our DFT code (576 atoms): 111 s on one H200.", "HSE06 single point of the defect in the perfect supercell, with a search for lower electronic states, in our DFT code, 4 runs (576 atoms): 115 to 144 s each on one H100.", "dielectric-dependent r²SCAN hybrid single point of the defect in the perfect supercell, with a search for lower electronic states, in our DFT code (576 atoms): 154 s on one H100.", "dielectric-dependent r²SCAN hybrid single point of the host alone in the perfect supercell, with a search for lower electronic states, in our DFT code (576 atoms): 148 s on one H200."]}